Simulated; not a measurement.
{"formula": "Na5GeAs3", "space_group": "P2_1/c", "property": "relaxed structure and formation energy", "method": {"name": "r²SCAN", "program": "dft", "known_error": "On compounds other than oxides and halides in our tests, it missed measured formation enthalpies by 0.06 eV per atom and volumes by 1.6% on average. Its competing phases and elements may have used any of our builds. Put on one zero, their energies agreed within 0.13 meV per atom in nine of ten, but about one magnetic run in fifty ended in another state."}, "notes": ["A learned potential took the relaxation's first steps, and DFT finished it. No distortion of lower symmetry was looked for, except any that an order of spins or orbitals brings, so the crystal may be unstable against one.", "The hull is built from a list of measured and predicted phases of these elements, in the same method. Most of those were relaxed by a learned potential and then loosely by DFT, which in a few left the potential's cell as it was.", "A label such as Na1 counts that element's sites, in the structure's order.", "The formation energy is relative to bcc Na, diamond Ge and black As (not its usual form).", "Our list of phases has no other structure of this formula, so none was compared."], "structure": {"cell": {"a": 8.282, "b": 7.527, "c": 15.771, "beta": 121.61}, "sites": [["Na", "4e", 0.0035, 0.1632, 0.0809], ["Na", "4e", 0.0797, 0.0044, 0.7578], ["Na", "4e", 0.2624, 0.5179, 0.0868], ["Na", "4e", 0.3154, 0.6463, 0.7421], ["Na", "4e", 0.4153, 0.0351, 0.0852], ["Ge", "4e", 0.341, 0.1438, 0.4122], ["As", "4e", 0.072, 0.235, 0.9182], ["As", "4e", 0.3427, 0.6903, 0.9329], ["As", "4e", 0.359, 0.2396, 0.2697]], "relaxed_in": "r²SCAN", "before_relaxation": {"source": "a measured one from the Crystallography Open Database", "space_group": "P2_1/c", "cell": {"a": 8.298, "b": 7.544, "c": 15.848, "beta": 121.37}, "sites": [["Na", "4e", 0.0036, 0.1645, 0.0814], ["Na", "4e", 0.0779, 0.0046, 0.7586], ["Na", "4e", 0.2616, 0.5155, 0.088], ["Na", "4e", 0.3156, 0.648, 0.741], ["Na", "4e", 0.4145, 0.0312, 0.0847], ["Ge", "4e", 0.3418, 0.1427, 0.4137], ["As", "4e", 0.0732, 0.2369, 0.9192], ["As", "4e", 0.344, 0.6892, 0.9322], ["As", "4e", 0.358, 0.2385, 0.2717]]}}, "values": {"formation_energy_eV_per_atom": -0.524, "energy_above_hull_meV_per_atom": 0, "cohesive_energy_eV_per_atom": 2.51, "band_gap_eV": 1.02, "gap_is_direct": false, "least_direct_gap_eV": 1.11, "density_g_per_cm3": 3.27, "volume_Å3_per_atom": 23.26, "magnetic_order": "none", "dimensions_of_bonding": 3, "is_polar": false, "nearest_neighbours_Å": {"Ge–As": 2.44, "Na–As": 2.92}, "neighbours": {"Na1": "4 As (2 at 2.95, 1 at 2.97 and 1 at 3.06 Å) [NaAs₄ tetrahedron, angles 100 to 119°]", "Na2": "5 As at 2.94 to 3.49 Å, 3 Na (1 at 3.22, 1 at 3.41 and 1 at 3.44 Å) and 2 Ge at 3.28 and 3.48 Å [1 more As at 3.89 Å]", "Na3": "5 As at 3.11 to 3.31 Å [NaAs₅ square pyramid; 1 more As at 3.78 Å]", "Na4": "4 As (1 at 2.92, 2 at 2.93 and 1 at 2.94 Å) [NaAs₄, with angles of 91 to 120°]", "Na5": "5 As at 2.99 to 3.53 Å, 6 Na at 3.29 to 3.66 Å and 1 Ge at 3.45 Å [1 more Ge at 3.56 Å]", "Ge": "4 As at 2.44 to 2.54 Å [GeAs₄ tetrahedron, angles 95 to 115°]", "As1 and As3": "1 Ge at 2.44 to 2.45 Å and 8 Na at 2.93 to 3.53 Å", "As2": "2 Ge at 2.50 and 2.54 Å (85° apart) and 7 Na at 2.92 to 3.49 Å"}, "shortest_distances_of_other_pairs_Å": {"Ge–Ge": 3.41}, "lowest_mixture_of_other_formulas": [{"formula": "Na8GeAs4", "space_group": "Fd-3m", "share_of_atoms": 0.778, "formation_energy_eV_per_atom": -0.546, "structure_is_by_analogy": true}, {"formula": "Na2Ge3As3", "space_group": "C2/m", "share_of_atoms": 0.137, "formation_energy_eV_per_atom": -0.315, "structure_is_by_analogy": true}, {"formula": "NaAs", "space_group": "P2_1/c", "share_of_atoms": 0.086, "formation_energy_eV_per_atom": -0.516, "structure_is_from": "the Materials Project"}], "energy_above_that_mixture_meV_per_atom": -12}, "measured": ["Measured at an unlisted temperature: a = 8.298 Å, b = 7.544 Å, c = 15.848 Å and β = 121.37° (Zeitschrift für Kristallographie, 1991; COD 1008852). The relaxed volume is 1.2% smaller. In the measured cell, the relaxed fractional coordinates put every atom within 0.04 Å of its measured place.", "Measured: volume 23.53 Å³/atom (diffraction)."], "notes_on_the_results": {"notes": ["Through its 4 to 5 As, each Na shares edges with 7 to 10 Na and 0 to 2 Ge, and corners with 11 to 14 Na (Na–As–Na 95 to 150°) and 2 to 5 Ge. Through its 4 As, Ge shares edges with 7 Na and 1 Ge, and corners with 16 Na.", "The relaxed crystal is itself among the listed phases, one from the Materials Project, and the Materials Project or the COD lists a sample in its space group.", "No moments survive from a start with parallel spins.", "The band gap is indirect, from Γ to a point near k = (0, 0.42, 0). The least direct gap lies at Γ. Here k is in the reciprocal axes of the conventional cell.", "At its size, the gap in r²SCAN is typically 20 to 40% too narrow, by our tests, and can be under half the real one."]}, "run_times": {"relaxation_and_ground_state": ["The learned potential PET-MAD, first guess at the structure, which DFT may not use (36 atoms): 14 s on 4 vCPUs (AMD EPYC).", "r²SCAN single point, 2 runs (36 atoms): 18 s (48 k-points) and 20 s (18 k-points, spin-polarised) on 16 vCPUs (AMD EPYC).", "r²SCAN relaxation (36 atoms, 18 k-points, 4 steps): 15 s on 16 vCPUs (AMD EPYC).", "r²SCAN single point with band energies, 3 runs (36 atoms, 18 k-points): from 14 s (bands at 10 k-points) to 19 s (bands at 26 k-points) on 16 vCPUs (AMD EPYC), summing to 47 s.", "Together these used 28 vCPU-minutes."]}}